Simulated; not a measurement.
{"series": "CHCHCHCCH* → CHCCHCHC* + H*, on the clean faces of conductors", "what_changes": "the face", "about": "These values are gathered from the members' own records, and the series may have further members that aren't given here. A pair of members is compared in the methods that have both. The methods disagree on it if two put it in opposite orders, each by more than any stated margin, and it's otherwise too close to tell if one is within that margin. Signs are counted likewise. A percentage is null where the mean size is within the margin. Agreement between methods doesn't show that they're right.", "quantities": [{"quantity": "the reaction's energy, in eV", "methods_and_checks": ["Plane-wave PAW DFT. rev-vdW-DF2 made the structures and vibrations, from starts that learned potentials proposed, and r²SCAN+rVV10, optB88-vdW and RPBE are single points on those structures. optB88-vdW is close kin to rev-vdW-DF2, so their agreement shows little, and RPBE has no dispersion, so it binds large fragments too weakly. A star marks what is adsorbed. Each fragment is alone in its cell on a clean face, where a film that grows is crowded and rough. Energies are electronic, with no zero-point energy unless they say so. Against 9 binding energies of H, O and small molecules on Ru, Rh and Ir, derived from measurements, the mean absolute error was 0.33 eV (29% of the mean size) in rev-vdW-DF2, 0.49 (43%) in r²SCAN+rVV10, 0.33 (29%) in optB88-vdW and 0.29 (25%) in RPBE. In rev-vdW-DF2, all of them were too strong. RPBE's error is mostly that of NH₃ and two alkanes, which it binds too weakly or not at all. In rev-vdW-DF2, 7 differences between them of over 0.2 eV (0.61 on average) were 25% off, and 100% had the right sign. So rev-vdW-DF2 missed our pass mark (0.2 eV and 25%, with differences under 50% off and 85% right in sign). Trends between faces are barely tested. No measured case had a halogen, a precursor or a large ligand, or was on Mo or a compound."], "members": [{"member": "Cu(111)", "rev-vdW-DF2": 0.46, "r²SCAN+rVV10": 0.4, "optB88-vdW": 0.51, "RPBE": 0.52}, {"member": "NbSi₂(10-12)", "rev-vdW-DF2": 0.07, "r²SCAN+rVV10": -0.04, "optB88-vdW": 0.15, "RPBE": 0.21}, {"member": "Ru(10-11)", "rev-vdW-DF2": -0.4, "r²SCAN+rVV10": -0.46, "optB88-vdW": -0.36, "RPBE": -0.41}], "agreement": {"margin": 0.05, "all methods but RPBE": {"on_each_member's_sign": {"agree": 2, "disagree": 0, "too_close_to_tell": 1}, "on_each_pair's_order": {"agree": 3, "disagree": 0}}, "all methods": {"on_each_member's_sign": {"agree": 2, "disagree": 0, "too_close_to_tell": 1}, "on_each_pair's_order": {"agree": 3, "disagree": 0}}, "r²SCAN+rVV10 against rev-vdW-DF2": {"on_each_member's_sign": {"agree": 2, "disagree": 0, "too_close_to_tell": 1}, "on_each_pair's_order": {"agree": 3, "disagree": 0}, "mean_difference": -0.0767, "mean_absolute_difference_as_percent_of_the_mean_size": 24.7, "mean_absolute_difference_in_changes_between_members_as_percent_of_their_mean_size": 5.8}, "optB88-vdW against rev-vdW-DF2": {"on_each_member's_sign": {"agree": 3, "disagree": 0}, "on_each_pair's_order": {"agree": 3, "disagree": 0}, "mean_difference": 0.0567, "mean_absolute_difference_as_percent_of_the_mean_size": 18.3, "mean_absolute_difference_in_changes_between_members_as_percent_of_their_mean_size": 4.7}, "RPBE against rev-vdW-DF2": {"on_each_member's_sign": {"agree": 3, "disagree": 0}, "on_each_pair's_order": {"agree": 3, "disagree": 0}, "mean_difference": 0.0633, "mean_absolute_difference_as_percent_of_the_mean_size": 22.6, "mean_absolute_difference_in_changes_between_members_as_percent_of_their_mean_size": 17.4}}}, {"quantity": "the barrier, as the rise from the reactants to the highest of them, the top and the products, in eV", "methods_and_checks": ["Plane-wave PAW DFT. rev-vdW-DF2 made the structures and vibrations, from starts that learned potentials proposed, and r²SCAN+rVV10, optB88-vdW and RPBE are single points on those structures. optB88-vdW is close kin to rev-vdW-DF2, so their agreement shows little, and RPBE has no dispersion, so it binds large fragments too weakly. A star marks what is adsorbed. Each fragment is alone in its cell on a clean face, where a film that grows is crowded and rough. Energies are electronic, with no zero-point energy unless they say so. Against 15 barriers of small molecules on Ru, Rh, Ir and NiAl, derived from measurements (three are those of functionals that match molecular beams, one of them RPBE), the mean absolute error was 0.41 eV (46% of the mean size) in rev-vdW-DF2, 0.50 (55%) in r²SCAN+rVV10, 0.35 (39%) in optB88-vdW and 0.16 (18%) in RPBE. On average rev-vdW-DF2 put the 7 from the gas 0.56 eV (77%) too low, the 5 splittings on the surface 0.29 eV (31%) too low and the 3 recombinations 0.28 eV (22%) too high. In rev-vdW-DF2, 29 differences between them of over 0.2 eV (0.87 on average) were 58% off, and 86% had the right sign. So rev-vdW-DF2 missed our pass mark (0.2 eV and 25%, with differences under 50% off and 85% right in sign). RPBE met it. Trends between faces are barely tested. No measured case had a halogen, a precursor or a large ligand, or was on Mo or a silicide."], "members": [{"member": "Cu(111)", "rev-vdW-DF2": 1.09, "r²SCAN+rVV10": 1.09, "optB88-vdW": 1.16, "RPBE": 1.18}, {"member": "NbSi₂(10-12)", "rev-vdW-DF2": 0.85, "r²SCAN+rVV10": 0.91, "optB88-vdW": 0.98, "RPBE": 1.04}, {"member": "Ru(10-11)", "rev-vdW-DF2": 0.37, "r²SCAN+rVV10": 0.38, "optB88-vdW": 0.38, "RPBE": 0.36}], "agreement": {"margin": 0.05, "all methods but RPBE": {"on_each_member's_sign": {"agree": 3, "disagree": 0}, "on_each_pair's_order": {"agree": 3, "disagree": 0}}, "all methods": {"on_each_member's_sign": {"agree": 3, "disagree": 0}, "on_each_pair's_order": {"agree": 3, "disagree": 0}}, "r²SCAN+rVV10 against rev-vdW-DF2": {"on_each_member's_sign": {"agree": 3, "disagree": 0}, "on_each_pair's_order": {"agree": 3, "disagree": 0}, "mean_difference": 0.0233, "mean_absolute_difference_as_percent_of_the_mean_size": 3.0, "mean_absolute_difference_in_changes_between_members_as_percent_of_their_mean_size": 8.3}, "optB88-vdW against rev-vdW-DF2": {"on_each_member's_sign": {"agree": 3, "disagree": 0}, "on_each_pair's_order": {"agree": 3, "disagree": 0}, "mean_difference": 0.07, "mean_absolute_difference_as_percent_of_the_mean_size": 9.1, "mean_absolute_difference_in_changes_between_members_as_percent_of_their_mean_size": 16.7}, "RPBE against rev-vdW-DF2": {"on_each_member's_sign": {"agree": 3, "disagree": 0}, "on_each_pair's_order": {"agree": 3, "disagree": 0}, "mean_difference": 0.09, "mean_absolute_difference_as_percent_of_the_mean_size": 12.6, "mean_absolute_difference_in_changes_between_members_as_percent_of_their_mean_size": 27.8}}}]}